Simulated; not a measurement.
{"formula": "Fr2RuCl6", "space_group": "Fm-3m", "property": "band gap", "method": {"name": "HSE06, without phonons or spin–orbit coupling", "program": "dft", "known_error": "In our one test on a magnet of a 4d or 5d metal HSE06's gap was about 2 eV wider than the measured one, and in 44 magnetic insulators of 3d metals it missed by 0.7 eV on average."}, "notes": ["The least direct gap is taken within one spin.", "HSE06's band edges were sought on its k-mesh, at points where the ground state's bands lie at or near their edges, and where its own levels pointed to a narrower gap. So a place that symmetry doesn't fix is usually taken from those bands, and is only rough.", "HSE06 with spin–orbit coupling isn't set up here for magnets.", "Spin–orbit coupling, which is left out, may change this gap.", "Coordinates of k are in the reciprocal axes of the conventional cell.", "The remaining notes are on the crystal's structure and ground state.", "Nearly all the compounds of Fr from which the hull is built are copies of like elements' compounds, so a missing competing phase is likelier than usual.", "r²SCAN+rVV10 can choose the wrong magnetic order, or give one to a crystal that really has none."], "caution": "The crystal's structure or ground state is in some doubt; see the notes after the results.", "values": {"band_gap_eV": 1.82, "gap_type": "indirect, but nearly direct", "valence_top_at": "near k = (0.5, 0.5, 0)", "conduction_bottom_at": "X", "least_direct_gap_eV": 1.84, "least_direct_gap_at": "near k = (0.55, 0.28, 0.25)", "band_gap_with_spin_orbit_eV": null}, "structure": {"cell": {"a": 10.28}, "sites": [["Fr", "8c", 0.25, 0.25, 0.25], ["Ru", "4a", 0, 0, 0], ["Cl", "24e", 0.228, 0, 0]], "relaxed_in": "r²SCAN+rVV10", "starting_structure": "a guess, made by putting other elements into another crystal's structure, with its cell estimated from like compounds, by learned potentials and a fit to DFT's volumes"}, "ground_state": {"method": "r²SCAN+rVV10", "program": "dft", "energy_above_hull_meV_per_atom": 0, "band_gap_eV": 0.44, "magnetic_order": "ferromagnetic", "kind_of_order_is_decided_in_this_method": false}, "notes_on_the_results": {"notes": ["Both edges belong to the minority spin.", "The remaining notes are on the crystal's structure and ground state.", "The ground state leaves out spin–orbit coupling, which is strong on Ru, and can change or remove the moments, and with them the order and any gap."]}, "run_times": {"this_property": ["HSE06 single point with band energies (9 atoms, 3×3×3 k-mesh, bands at 6 k-points, spin-polarised): 8.9 min on 16 vCPUs (Intel Xeon)."]}}